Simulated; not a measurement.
{"formula": "LiInTe2", "space_group": "I-42d", "property": "relaxed structure and ground state", "method": {"name": "LAK", "program": "VASP 6.6.1", "in_general": "The crystal is relaxed with density functional theory in VASP, a plane-wave PAW code, using LAK, a meta-GGA functional, with spin. DFT starts from a learned potential's guess (PET-MAD or PET-OMat) where that lies near the starting structure, and from the starting structure too where the guess goes far. A few collinear magnetic orders are tried wherever a moment survives, and the relaxation keeps the starting symmetry unless such an order lowers it. All this is at 0 K, for perfectly ordered crystals, without zero-point energy, spin–orbit coupling, a Hubbard U or long-range dispersion forces. VASP gives the energies, forces and stresses, and our own optimiser moves the atoms and the cell, with the stress corrected for the finite cutoff.", "caveats": ["Spin–orbit coupling, which is left out, may narrow this gap. In our tests on 257 tellurides, pooled over methods from PBE and r²SCAN to hybrids and G₀W₀, it took 0.2 eV off the gap in the median, and up to 0.6."]}, "structure": {"cell": {"a": 6.587, "c": 12.932}, "sites": [["Li", "4a", 0, 0, 0], ["In", "4b", 0, 0, 0.5], ["Te", "8d", 0.2441, 0.25, 0.125]], "relaxed_in": "LAK", "starting_structure": "a calculated one from the Materials Project", "before_relaxation": {"space_group": "I-42d", "cell": {"a": 6.487, "c": 12.648}, "sites": [["Li", "4a", 0, 0, 0], ["In", "4b", 0, 0, 0.5], ["Te", "8d", 0.2435, 0.25, 0.125]]}}, "values": {"volume_Å3_per_atom": 35.07, "density_g_per_cm3": 4.46, "formation_energy_eV_per_atom": -0.791, "band_gap_eV": 1.91, "least_direct_gap_eV": 1.91, "magnetic_order": "none"}, "notes_on_the_results": {"notes": ["Relaxed LiInTe₂: space group I-42d, 8 atoms in the primitive cell, 35.07 Å³ per atom, 4.46 g/cm³", "Neighbours: Li has 4 Te at 2.81 Å [LiTe₄ tetrahedron]. In has 4 Te at 2.86 Å [InTe₄ tetrahedron]. Te has 2 Li at 2.81 Å and 2 In at 2.86 Å.", "Formation energy: −0.791 eV per atom, from bcc Li (space group Im-3m), tetragonal In (space group I4/mmm) and trigonal Te (space group P3_121).", "Magnetism: no moments survive from a start with parallel spins.", "Band gap (LAK): 1.91 eV, direct, at Γ. Spin–orbit coupling, which is left out, may narrow this gap. In our tests on 257 tellurides, pooled over methods from PBE and r²SCAN to hybrids and G₀W₀, it took 0.2 eV off the gap in the median, and up to 0.6."]}, "run_times": {"this_calculation": ["VASP, LAK single point (8 atoms, 16 k-points, spin-polarised, light settings): 3.8 min on 4 vCPUs (AMD EPYC).", "The learned potential PET-OMat, finite-difference Hessian to precondition DFT's relaxation, 3 runs (8 atoms): 7 to 16 s each on 4 vCPUs (Intel Xeon), summing to 33 s.", "VASP, LAK relaxation, 3 runs (8 atoms): from 4.7 min (75 k-points, 3 steps) to 8.6 min (16 k-points, 5 steps) on 16 vCPUs, summing to 19 min.", "VASP, LAK single point with band energies (8 atoms, 32 k-points, bands at 42 k-points): 3.3 min on 16 vCPUs (Intel Xeon).", "Together these used 6.3 vCPU-hours."]}}